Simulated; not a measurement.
{"material": "amorphous Ge₅₅Si₄₅ oxide", "family": "optical oxide films and glasses", "design": {"base": "Si", "second": "Ge", "second_percent": 55, "third": null, "third_percent": 0, "fourth": null, "fourth_percent": 0}, "nominal_atomic_percent": {"Ge": 18.33, "O": 66.67, "Si": 15.0}, "method": "The learned potential PET-MAD-S 1.6 cooled 6 melts of about 100 atoms (starting temperature 3900 to 4400 K) at 86 to 97 K/ps, with its pressure corrected to DFT's, to 45% of their starting temperature, and then to 300 K in a few ps. r²SCAN+rVV10 then relaxed each glass's atoms and volume at 0 K. Springs kept the hot anions from pairing. So fast a quench leaves more disorder than a real glass has, and the composition may really crystallise or unmix. VASP then calculated the cells in r²SCAN+rVV10 at one k-point, without spin. A cell counts as relaxed if no force is over 0.15 eV/Å. A learned potential proposes how the ions follow a strain or a field, and directions in which it slides are pinned. That can leave one cell's modulus a fifth too high. The moduli are Voigt's averages, an upper bound. Neighbours are counted within 1.32 times the cation's usual distance to its three nearest anions, and their means are over the cations. The mean bond length averages each kind of bond's median. The formation energy is from the elements' crystals and molecules, whose runs had their own cutoff and k-meshes, with no correction. The electrons' responses are plain r²SCAN's. The spectrum is of independent electrons on a finer mesh, with the empty bands raised by HSE06's shift. Tauc's line is fitted where α is 30,000 to 200,000 per cm, and no gap is given where it ends well below the cells' lowest transitions. The index is at 633 nm, from ε∞ in a finite field, with that spectrum's dispersion.", "check_against_measurements": {"summary": "Against measurements on dense films and bulk glasses of oxides and oxynitrides, this method's mean error, and its root-mean-square error in a change, were: density 1% low and 5% (45 cases); Young's modulus 18% low and 21% (29 cases); index 1% high and 3% (34 cases); dielectric constant κ 3% low and 37% (76 cases); Tauc gap 13% low and 23% (31 cases, and 1 with no value). Over amorphous materials of all sorts, they were 1% high and 2% for 50 bond lengths, and 1% high and 13% for 53 coordination numbers. No formation energy or thermal conductivity was compared.", "properties": {"density": {"bar": "met", "least_change_taken_as_resolved": "12%"}, "Young's modulus": {"bar": "missed, with an error in a change of 21% (23% among films), against a bar of 11% and 64% for predicting no change", "least_change_taken_as_resolved": "26%"}, "refractive index": {"bar": "missed, with an error in a change of 4.1% among films, against a bar of 3.5% and 19% for predicting no change", "least_change_taken_as_resolved": "7%"}, "dielectric constant κ": {"bar": "missed, with an error in a change of 37% (45% among films), against a bar of 15% and 90% for predicting no change", "least_change_taken_as_resolved": "57%"}, "Tauc gap": {"bar": "missed, with an error in a change of 23%, against a bar of 9% and 39% for predicting no change", "least_change_taken_as_resolved": "26%"}, "mean bond length": {"bar": "missed, with an error in a change of 2.7% among films, against a bar of 2% and 22% for predicting no change", "least_change_taken_as_resolved": "4%"}, "mean coordination number": {"bar": "missed, with an error in a change of 13% (15% among films), against a bar of 10% and 69% for predicting no change", "least_change_taken_as_resolved": "17%"}}}, "density_g_per_cm3": {"mean": 2.956, "standard_error": 0.06, "cells": 6}, "youngs_modulus_gpa": {"mean": 52.345, "standard_error": 2.518, "cells": 6}, "refractive_index": {"mean": 1.542, "standard_error": 0.008, "cells": 4}, "static_dielectric_constant": {"mean": 4.645, "standard_error": 0.133, "cells": 4}, "tauc_gap_ev": {"mean": 5.461, "standard_error": 0.062, "cells": 4}, "mean_coordination": {"mean": 4.01, "standard_error": 0.006, "cells": 6}, "mean_bond_length_angstrom": {"mean": 1.692, "standard_error": 0.001, "cells": 6}, "formation_energy_ev_per_atom": {"mean": -2.275, "standard_error": 0.005, "cells": 6}, "reuss_lower_bound_on_youngs_modulus_gpa": 46.503, "neighbours": {"Ge": {"O": {"number": 4.018, "median_distance_angstrom": 1.749}}, "O": {"Ge": {"number": 1.105, "median_distance_angstrom": 1.749}, "Si": {"number": 0.9, "median_distance_angstrom": 1.622}}, "Si": {"O": {"number": 4.0, "median_distance_angstrom": 1.622}}}, "spectrum": {"note": "Near and below the gap it includes the defect states that so fast a quench leaves.", "photon_energy_ev": [4.5, 5.0, 5.5, 6.0, 6.5, 7.0, 7.5, 8.0, 8.5], "epsilon_2": [0.0, 0.004, 0.013, 0.08, 0.28, 0.55, 0.831, 0.944, 1.027]}, "notes_on_the_results": {"remarks": ["HSE06's highest filled and lowest empty levels at Γ, which may be a defect's, lie 5.67, 5.53, 4.57, 4.51 eV apart in the cells. It puts the six levels on each side of the gap 1.35 eV further apart, on average, than r²SCAN does.", "Tauc's line is fitted to the cells' mean r²SCAN spectrum of independent electrons, raised by that much, where α is 30,000 to 200,000 cm⁻¹. α first reaches 10,000 cm⁻¹ at 5.95 eV and 100,000 cm⁻¹ at 6.95 eV.", "The cells' own indices are 1.522, 1.538, 1.548, 1.559, and those cells' mean density is 2.975 g/cm³."]}, "run_times": ["melt and quench on the learned potential PET-MAD-S 1.6 (with VASP's single points, to correct its pressure), 6 runs (99 to 102 atoms): 5,600 to 10,255 s each on 4 vCPUs (AMD EPYC).", "r²SCAN+rVV10 relaxation in VASP, 6 runs (99 to 102 atoms): 1,015 to 1,703 s each on 16 vCPUs (AMD EPYC).", "r²SCAN response to a field in VASP, 4 runs (99 to 102 atoms): 1,238 to 4,645 s each on 16 vCPUs (AMD EPYC, Intel Xeon).", "r²SCAN+rVV10 force constants in VASP, 4 runs (99 to 102 atoms): 1,133 to 1,757 s each on 16 vCPUs (AMD EPYC, Intel Xeon).", "r²SCAN+rVV10 elastic constants in VASP, 6 runs (99 to 102 atoms): 2,015 to 5,073 s each on 16 vCPUs (AMD EPYC, Intel Xeon).", "HSE06 levels in VASP, 4 runs (99 to 102 atoms): 249 to 326 s each on 16 vCPUs (AMD EPYC).", "r²SCAN optical spectrum in VASP, 4 runs (99 to 102 atoms): 553 to 929 s each on 16 vCPUs (AMD EPYC, Intel Xeon).", "r²SCAN response to a field in VASP (again, by damped steps, as the Born charges had missed their sum rule) (99 atoms): 3,111 s on 16 vCPUs (AMD EPYC)."]}